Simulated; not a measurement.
{"formula": "Mo2O3", "space_group": "R-3c", "property": "electronic permittivity and Born charges", "method": {"name": "HSE06 perturbation theory, with the ions held, on the structure from r²SCAN+U (U = 2.7 eV on Mo), in its magnetic order", "program": "dft", "known_error": "In our tests of HSE06 on 15 magnetic insulators, beside four in which it gave no value or didn't finish, the electronic permittivity was typically 6% from the measured one, and no crystal's mean error was much over 10%, except in two compounds of Eu, whose values were 20 and 51% too high, but no tested crystal had a moment on a 4d or 5d metal."}, "notes": ["The indices and the reflectance, at normal incidence, hold well below the gap and above the vibrations, and the polarisability is by Clausius and Mossotti's relation. A single permittivity is a mean over directions, and the single index and the reflectance follow from the mean electronic permittivity. The principal indices are listed lowest first, and the birefringence is their spread.", "Tensors have x along a and y in the plane of a and b, and a Born tensor is that of the atom at its site's listed position, with a row for each direction of the field.", "The structure's stability wasn't tested in HSE06.", "The remaining notes are on the crystal's structure and ground state.", "The gap in r²SCAN+U may be too narrow, but a U on Mo or W can also open a gap in a crystal that is really a metal.", "r²SCAN+U can choose the wrong magnetic order, or give one to a crystal that really has none."], "caution": "Some of these results are doubtful; see the notes after them.", "structure": {"cell": {"a": 5.293, "c": 14.885}, "sites": [["Mo", "12c", 0, 0, 0.1546], ["O", "18e", 0.3099, 0, 0.25]], "relaxed_in": "r²SCAN+U (U = 2.7 eV on Mo)", "starting_structure": "a calculated one from the Open Quantum Materials Database"}, "values": {"electronic_permittivity": 6.89, "refractive_index": 2.62, "principal_refractive_indices": [2.62, 2.62, 2.633], "birefringence": 0.014, "reflectance_below_the_gap": 0.201, "electronic_polarisability_Å3_per_formula_unit": 9.52, "electronic_permittivity_tensor": [[6.86, 0, 0], [0, 6.86, 0], [0, 0, 6.93]], "born_charges_e": [{"site": "Mo", "mean": 3.39, "tensor": [[3.35, 0.18, 0], [-0.18, 3.35, 0], [0, 0, 3.48]]}, {"site": "O", "mean": -2.26, "tensor": [[-2.55, 0, 0], [0, -1.91, 1.11], [0, 1.24, -2.32]]}]}, "ground_state": {"method": "r²SCAN+U", "program": "dft", "energy_above_hull_meV_per_atom": 0, "magnetic_order": "antiferromagnetic"}, "notes_on_the_results": {"notes": ["The field's k-mesh was a little too coarse. So HSE06's response is corrected by half of the change that PBEsol+U shows from that mesh to a converged one, since HSE06's electronic permittivity changed by about that share in our tests. Uncorrected, the mean electronic permittivity is 6.80.", "The remaining notes are on the crystal's structure and ground state.", "The crystal's relaxation moved far from the starting structure.", "The lowest calculated mixture of competing phases rests on the fitted energy of Mo, with which that metal's compounds are usually off by 0.1 eV for each of its atoms, and seldom by over 0.3. Alloys and other metal-rich compounds of Mo are left out in r²SCAN+U, and one of them might lower the mixture.", "A U works against bonds between atoms of Mo or W, and favours moments in their place: in our tests with r²SCAN, it removed the pairs of MoO₂'s measured structure, and took the real La₂Mo₂O₇ from 9 to 67 meV per atom above the hull. Here such atoms have moments and lie near enough to bond, so those moments, the structure and any gap may be false, and the crystal may seem more stable than it is."]}, "run_times": {"this_property": ["HSE06 single point (10 atoms, 25 k-points, spin-polarised): 15 s on 16 vCPUs (AMD EPYC).", "HSE06 DFPT permittivity and Born charges with their ground state (10 atoms, 25 k-points, spin-polarised): 3.6 min on 16 vCPUs (AMD EPYC).", "PBEsol+U single point, 2 runs (10 atoms, spin-polarised): 4 s (108 k-points) and 17 s (7×7×7 k-mesh) on 4 vCPUs (AMD EPYC).", "PBEsol+U single point with band energies, 2 runs (10 atoms, 7×7×7 k-mesh, spin-polarised): 16 s (bands at 28 k-points) and 29 s (bands at 67 k-points) on 4 vCPUs (AMD EPYC).", "PBEsol+U DFPT permittivity and Born charges with their ground state (10 atoms, 25 k-points, spin-polarised): 37 s on 4 vCPUs (AMD EPYC).", "PBEsol+U DFPT permittivity and Born charges with their ground state (10 atoms, 108 k-points, 144-point k-mesh for the field's response in a reduced basis, 384-point k-mesh for the sum of the electric susceptibility, spin-polarised): 60 s on 16 vCPUs (AMD EPYC).", "Together these used 85 vCPU-minutes."]}}